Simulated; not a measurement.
{"formula": "V2C", "space_group": "Pbcn", "property": "sound speeds, the Debye temperature, and rough estimates of the thermal conductivity", "method": {"name": "Christoffel's equation for sound, starting from the crystal as relaxed in PBE+D3", "program": "dft", "run_in": "PBE+D3", "by_quantity": ["Debye temperature, longitudinal speed of sound, transverse speed of sound: PBE+D3, from the elastic constants"], "in_general": "The elastic constants, from strained cells in the ground state's own method, give the speeds and the Debye temperature. Cahill's model gives the conductivity of a glass, and Slack's formula a rough one for the crystal, with no scattering calculated and the anharmonicity guessed from Poisson's ratio. In our test on 51 measured crystals, with r²SCAN's elastic constants, Slack's was typically off by a factor of 2.6, either way. The ground state's own program gives the stresses. Our own scripts fit the elastic constants to them, and apply the published formulas."}, "values": {"longitudinal_sound_speed_of_a_polycrystal_in_km/s": 8.55, "shear_sound_speed_of_a_polycrystal_in_km/s": 4.67, "Debye_mean_of_the_sound_speeds_in_km/s": 5.2, "highest_sound_speed_in_any_direction_in_km/s": 8.78, "lowest_sound_speed_in_any_direction_in_km/s": 4.27, "acoustic_impedance_of_a_polycrystal_in_MRayl": 50.9, "Debye_temperature_from_the_elastic_constants_in_K": 706, "least_lattice_thermal_conductivity_at_300_K_by_Cahill's_model_in_W/(m_K)": 1.49, "lattice_thermal_conductivity_at_300_K_by_Slack's_formula_in_W/(m_K)": null}, "structure": {"cell": {"a": 4.494, "b": 5.679, "c": 4.974}, "sites": [["V", "8d", 0.2437, 0.1178, 0.0763], ["C", "4c", 0, 0.3738, 0.25]], "relaxed_in": "PBE+D3", "starting_structure": "a measured one from the Crystallography Open Database"}, "notes_on_the_results": {"notes": ["Sound, from the elastic constants by the DFT code's PBE+D3: in a polycrystal 8.55 km/s lengthwise and 4.67 in shear, from a bulk modulus of 262 GPa, a shear modulus of 130 GPa and a density of 5.96 g/cm³. Its acoustic impedance is 50.9 MRayl.", "The three waves' speeds in km/s are 8.58, 4.98 and 4.78 along a; 8.28, 4.98 and 4.52 along b; 8.64, 4.78 and 4.52 along c. Over all directions they range from 4.27 to 8.78.", "Debye temperature: 706 K, from a mean speed of 5.20 km/s, which is over the single crystal's directions and weights the slowest waves most.", "Cahill's model gives 1.49 W/(m K) at 300 K for the conductivity that its lattice would have as a glass, which is roughly the least that it could have.", "In PBE+D3 it is a metal, whose electrons carry and scatter heat, so Slack's estimate is left out."]}, "run_times": {"this_calculation": ["PBE+D3 relaxation in a fixed cell for the elastic constants, 6 runs (12 atoms, 2,520 k-points): from 58 s to 3.0 min (both of those: 5 steps) on 16 vCPUs, summing to 9.6 min."]}}